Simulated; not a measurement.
{"material": "amorphous Ge₂₅In₁₈Te₅₇", "family": "selector and phase-change alloys", "design": {"base": "Te", "second": "Ge", "second_percent": 25, "third": "In", "third_percent": 18, "fourth": null, "fourth_percent": 0}, "nominal_atomic_percent": {"Ge": 25.0, "In": 18.0, "Te": 57.0}, "method": "One cell of this glass, which learned potentials quenched from the melt and DFT then relaxed. One cell's values scatter about the glass's. The melts were cooled under a load, which was chosen to bring six trial glasses near their measured densities. So fast a quench leaves more disorder than a real glass has, and the composition may really crystallise or unmix. VASP then calculated the cells in r²SCAN+rVV10 at one k-point, without spin. A cell counts as relaxed if no force is over 0.15 eV/Å. A learned potential proposes how the ions follow a strain or a field, and directions in which it slides are pinned. That can leave one cell's modulus a fifth too high. The moduli are Voigt's averages, an upper bound. Neighbours are counted within 0.4 Å of the sum of their covalent radii but not across four-membered rings, and their means are over the atoms. The mean bond length averages each kind of bond's median. The formation energy is from the elements' crystals and molecules, whose runs had their own cutoff and k-meshes, with no correction. The electrons' responses are plain r²SCAN's. The spectrum is of independent electrons on a finer mesh, with the empty bands raised by HSE06's shift. Tauc's line is fitted where α is 100,000 to 400,000 per cm. The index is at 1550 nm, from that spectrum alone. The index leaves out the defects' absorption, below the Tauc gap or under 0.25 eV in r²SCAN. A nearly gapless cell's index can be a fifth from the others'.", "check_against_measurements": {"summary": "Against measurements on chalcogenide films and glasses, this method's mean error, and its root-mean-square error in a change, were: density 3% low and 4% (32 cases, and 1 with no value); Young's modulus 14% low and 20% (32 cases); index 7% high and 11% (18 cases); dielectric constant κ 4% high and 24% (8 cases, and 2 with no value); Tauc gap 22% low and 29% (27 cases). Over amorphous materials of all sorts, they were 1% high and 2% for 50 bond lengths, and 1% high and 13% for 53 coordination numbers. Between like materials the Tauc gap did no better than predicting no change. There were too few cases to judge dielectric constant κ. No formation energy or thermal conductivity was compared.", "properties": {"density": {"bar": "met", "least_change_taken_as_resolved": "10%"}, "Young's modulus": {"bar": "missed, with an error in a change of 20%, against a bar of 13% and 44% for predicting no change", "least_change_taken_as_resolved": "22%"}, "refractive index": {"bar": "missed, with an error in a change of 11%, against a bar of 3.5% and 22% for predicting no change", "least_change_taken_as_resolved": "13%"}, "mean bond length": {"bar": "missed, with an error in a change of 2.7% among films, against a bar of 2% and 22% for predicting no change", "least_change_taken_as_resolved": "4%"}, "mean coordination number": {"bar": "missed, with an error in a change of 13% (15% among films), against a bar of 10% and 69% for predicting no change", "least_change_taken_as_resolved": "17%"}}, "failed": {"Tauc gap, between like materials": "an error in a change of 29%, against a bar of 9% and 24% for predicting no change"}}, "atoms_in_the_cell": {"Ge": 25, "In": 18, "Te": 57}, "density_g_per_cm3": 5.63, "youngs_modulus_gpa": 26.445, "mean_coordination": 3.18, "mean_bond_length_angstrom": 2.815, "formation_energy_ev_per_atom": -0.113, "static_dielectric_constant": 27.495, "refractive_index": 4.324, "tauc_gap_ev": 0.395, "bulk_modulus_gpa": 20.053, "shear_modulus_gpa": 10.329, "electronic_dielectric_constant": 15.407, "hse06_gap_between_levels_at_gamma_ev": 0.59, "failures": [], "structure_from_the_learned_potential": {"cubic_cell_side_angstrom": 14.723, "positions_angstrom": {"Ge": [[13.612, 9.171, 8.459], [14.38, 11.522, 7.914], [1.637, 9.806, 6.035], [10.566, 10.545, 1.426], [3.939, 4.264, 1.889], [10.55, 10.922, 11.805], [14.055, 11.831, 2.184], [4.068, 0.931, 14.384], [14.317, 3.898, 12.901], [3.834, 12.732, 8.417], [0.456, 7.904, 13.568], [3.264, 4.79, 7.801], [11.514, 6.301, 13.302], [2.559, 7.259, 3.566], [3.855, 9.473, 13.843], [3.286, 2.776, 12.853], [14.264, 10.018, 12.276], [8.231, 1.176, 10.816], [8.594, 4.996, 2.856], [1.079, 2.24, 9.449], [9.03, 1.377, 6.651], [1.327, 0.037, 2.464], [10.86, 0.056, 13.632], [10.029, 8.959, 5.143], [6.402, 2.432, 3.883]], "In": [[10.856, 4.121, 8.274], [7.587, 2.898, 14.43], [11.06, 12.705, 5.963], [13.812, 5.799, 1.465], [7.408, 12.422, 14.309], [4.681, 1.377, 9.652], [9.416, 7.997, 8.52], [7.781, 11.808, 3.353], [2.384, 0.72, 6.152], [6.937, 14.359, 6.71], [13.468, 1.507, 6.225], [7.203, 4.826, 8.587], [0.212, 14.705, 14.096], [7.241, 7.594, 13.927], [6.428, 9.792, 10.667], [3.309, 10.961, 2.724], [14.226, 6.172, 5.713], [2.53, 9.397, 9.925]], "Te": [[8.479, 9.146, 2.689], [4.436, 2.493, 7.052], [9.489, 13.158, 1.568], [4.273, 1.559, 2.322], [13.47, 2.335, 10.92], [12.818, 11.714, 13.654], [8.574, 2.2, 2.259], [5.226, 8.334, 0.956], [2.362, 4.611, 10.219], [0.305, 14.498, 7.803], [9.833, 2.444, 12.595], [4.105, 9.212, 4.809], [12.629, 8.129, 0.327], [6.417, 7.119, 11.35], [5.194, 6.505, 7.667], [13.385, 14.448, 1.761], [11.955, 7.723, 7.056], [12.442, 8.705, 10.812], [5.495, 12.595, 1.982], [6.347, 3.292, 10.789], [9.499, 5.707, 10.164], [10.321, 1.355, 8.956], [8.283, 11.906, 6.082], [4.725, 10.158, 8.353], [1.749, 6.191, 0.818], [9.292, 13.322, 11.999], [6.205, 13.724, 9.413], [5.062, 11.431, 12.531], [13.139, 14.304, 11.985], [8.723, 3.985, 6.221], [12.306, 3.957, 14.59], [2.944, 7.692, 12.133], [12.169, 11.059, 3.998], [5.903, 5.128, 3.595], [5.159, 4.464, 14.253], [1.178, 2.644, 14.598], [8.922, 5.631, 0.208], [10.745, 7.124, 3.295], [0.215, 8.525, 4.071], [11.947, 12.395, 8.575], [2.203, 5.165, 5.343], [2.678, 13.417, 14.488], [12.526, 4.901, 3.812], [2.461, 0.493, 11.028], [8.943, 9.931, 13.802], [1.266, 12.507, 4.042], [0.729, 2.031, 4.27], [11.032, 0.695, 4.961], [13.914, 6.243, 11.608], [8.855, 10.552, 9.522], [4.378, 13.418, 5.739], [13.567, 4.001, 7.636], [0.828, 11.598, 10.445], [7.969, 7.576, 6.209], [6.412, 0.344, 13.464], [1.716, 10.223, 0.436], [1.156, 7.784, 8.019]]}}, "structure_relaxed_by_dft": {"cubic_cell_side_angstrom": 14.873, "positions_angstrom": {"Ge": [[13.767, 9.246, 8.612], [14.541, 11.611, 7.999], [1.655, 9.813, 6.112], [10.642, 10.646, 1.257], [3.79, 3.733, 2.222], [10.767, 11.06, 11.878], [14.181, 11.978, 2.148], [4.189, 0.976, 0.009], [14.543, 3.934, 12.93], [3.991, 12.963, 8.501], [0.55, 8.01, 13.691], [2.82, 4.793, 8.257], [11.839, 6.49, 13.343], [2.025, 7.31, 3.674], [3.897, 9.691, 13.774], [3.551, 2.747, 13.107], [14.276, 10.016, 12.394], [8.352, 1.221, 11.081], [8.134, 5.529, 2.458], [1.248, 2.385, 9.699], [9.122, 1.425, 6.748], [1.486, 0.012, 2.54], [11.041, 14.823, 13.746], [10.019, 8.821, 4.865], [6.584, 2.486, 4.181]], "In": [[10.861, 4.147, 8.379], [7.72, 2.88, 14.655], [11.156, 12.79, 5.962], [14.086, 5.906, 1.513], [7.583, 12.571, 14.294], [4.8, 1.383, 9.822], [9.492, 8.116, 8.425], [7.888, 11.811, 3.301], [2.461, 0.752, 6.298], [7.006, 14.547, 6.58], [13.653, 1.489, 6.33], [7.116, 4.857, 8.61], [0.38, 0.12, 14.243], [7.311, 7.687, 13.818], [6.459, 9.971, 10.579], [3.242, 11.009, 2.614], [14.157, 6.143, 5.83], [2.577, 9.551, 9.89]], "Te": [[8.555, 9.147, 2.511], [4.334, 2.618, 7.302], [9.534, 13.269, 1.527], [4.673, 1.107, 2.712], [13.657, 2.314, 11.024], [12.914, 11.829, 13.784], [8.765, 2.837, 2.451], [5.289, 8.466, 0.7], [2.539, 4.526, 11.017], [0.368, 14.705, 7.975], [10.038, 2.431, 12.857], [3.944, 8.924, 4.48], [12.916, 8.244, 0.367], [6.466, 7.27, 11.233], [4.928, 6.437, 7.928], [13.674, 14.655, 1.746], [12.101, 7.935, 7.041], [12.421, 8.762, 10.896], [5.578, 12.462, 1.91], [6.495, 3.334, 10.949], [9.444, 5.861, 10.134], [10.368, 1.378, 9.095], [8.352, 12.005, 6.057], [4.738, 10.33, 8.242], [2.01, 6.335, 1.235], [9.475, 13.45, 11.987], [6.448, 13.957, 9.373], [5.126, 11.666, 12.458], [13.37, 14.513, 12.152], [8.738, 4.042, 6.28], [12.574, 4.138, 14.71], [3.019, 7.89, 12.096], [12.156, 11.224, 3.849], [5.429, 4.881, 4.059], [5.214, 4.349, 14.782], [1.35, 2.807, 14.751], [9.019, 5.699, 14.687], [10.678, 6.753, 3.117], [14.78, 8.749, 4.206], [12.084, 12.454, 8.6], [1.976, 5.341, 5.357], [2.797, 13.602, 14.69], [12.657, 4.83, 3.781], [2.539, 0.438, 11.107], [9.043, 10.037, 13.78], [1.281, 12.56, 4.046], [0.773, 1.999, 4.359], [11.15, 0.703, 5.098], [14.134, 6.262, 11.632], [8.984, 10.655, 9.56], [4.408, 13.558, 5.761], [13.616, 4.002, 7.774], [0.749, 11.615, 10.568], [7.944, 7.663, 6.161], [6.497, 0.362, 13.741], [1.714, 10.369, 0.234], [1.171, 7.817, 8.125]]}}, "run_times": ["melt and quench on a learned NEP in LAMMPS, and an anneal on PET-MAD-S 1.6, 6 runs (100 atoms): 974 to 1,518 s each on 4 vCPUs (AMD EPYC).", "r²SCAN+rVV10 relaxation in VASP, 6 runs (100 atoms): 634 to 1,874 s each on 16 vCPUs (AMD EPYC, Intel Xeon).", "r²SCAN response to a field in VASP, 4 runs (100 atoms): 1,556 to 5,107 s each on 16 vCPUs (AMD EPYC, Intel Xeon).", "r²SCAN+rVV10 force constants in VASP, 4 runs (100 atoms): 462 to 817 s each on 16 vCPUs (AMD EPYC, Intel Xeon).", "r²SCAN+rVV10 elastic constants in VASP, 6 runs (100 atoms): 755 to 1,088 s each on 16 vCPUs (AMD EPYC, Intel Xeon).", "HSE06 levels in VASP, 4 runs (100 atoms): 130 to 222 s each on 16 vCPUs (AMD EPYC, Intel Xeon).", "r²SCAN optical spectrum in VASP, 4 runs (100 atoms): 386 to 808 s each on 16 vCPUs (AMD EPYC, Intel Xeon)."]}